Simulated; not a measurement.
{"formula": "AlP", "space_group": "F-43m", "property": "point defect", "of": {"defect": "C on P's site"}, "method": {"name": "r²SCAN supercell at one k-point, searched from several starting structures in PBEsol, corrected for its size, and set against HSE06's band edges, with the energies of the states that are stable or nearly so from a larger supercell of 128 atoms", "program": "VASP 6.6.1, with our DFT code for the band edges and the permittivity, and pydefect 0.10.1 for the correction", "known_error": "Twenty-four acceptors' levels were 0.26 eV from measured ones on average, and mostly too deep; formation energies were 0.5 eV off for Schottky and Frenkel pairs, nearly all in halides, and a like calculation of neutral oxygen vacancies was 0.8 eV off; those tests had no larger supercell, with which 21 acceptors' error fell from 0.22 to 0.16 eV."}, "notes": ["Charges from +1 to −1 were calculated, in a supercell of 54 atoms whose images lie 11.6 Å apart. There, at one mean-value k-point, away from Γ, VASP relaxed eight defect structures with PBEsol, and then, with r²SCAN, the best at each charge that the defect held. A relaxation stops, often at its first step in the second functional, once it is predicted to gain under 4 meV more in the first or 8 meV in the second, and that gain is counted. One that runs out of steps may have up to 50 meV left. The size correction (after Kumagai and Oba) uses a static permittivity of 9.5.", "Only the nearest neighbours are listed, so longer bonds may be left out.", "The remaining notes are on the crystal's structure and ground state.", "The gap in r²SCAN is typically 20 to 30% too narrow, by our tests."], "caution": "Some of these results are doubtful; see the notes after them.", "values": {"host_band_gap_eV": 2.29, "stable_charges": [0, -1], "transition_levels": [{"charges": "0/-1", "above_valence_band_eV": 0.14, "below_conduction_band_eV": 2.15, "kind": "shallow acceptor"}], "formation_energy_with_fermi_level_at_valence_band_top_eV": {"0": 2.23, "-1": 2.37}, "formation_energy_with_fermi_level_in_mid_gap_eV": 1.22, "growth_for_these_energies": {"favours_the_defect": "most", "chemical_potentials_from_elements_at_0_K_eV": {"C": 0.0, "P": -1.11}, "in_equilibrium_with": ["elemental C", "solid Al₄C₃ from the Materials Project"]}}, "structure": {"cell": {"a": 5.479}, "sites": [["Al", "4a", 0, 0, 0], ["P", "4c", 0.25, 0.25, 0.25]], "relaxed_in": "r²SCAN", "starting_structure": "a measured one from the Crystallography Open Database"}, "ground_state": {"method": "r²SCAN", "program": "our DFT code", "energy_above_hull_meV_per_atom": 0, "magnetic_order": "none"}, "notes_on_the_results": {"notes": ["Aligned by the mean electrostatic potential, HSE06's valence-band top lies 0.32 eV below r²SCAN's, and its conduction-band bottom 0.04 eV above r²SCAN's, whose gap is 1.93 eV with the supercell's settings. Unless it is said below, a deep level stays put while those edges move, so its depth changes by that edge's shift.", "With r²SCAN, VASP also relaxed the states that are stable or nearly so in a larger supercell, of 128 atoms whose images lie 15.5 Å apart, and corrected them likewise. That changed their energies by −0.13 eV at −1. The results include those changes, while the structures and any other state's energy are the first cell's. Counting from the valence-band top, the first cell alone gave (0/−1) shallow, about 0.14 eV from the valence-band top by a hydrogen-like model. A still larger cell might move the formation energy by up to as much again, either way.", "The level (0/−1) is shallow: no deeper state of its hole was found by a search that began in PBEsol, and a hydrogen-like model with a calculated band mass of 0.94 free-electron masses binds it by roughly 0.14 eV.", "At a charge of −1, it has 4 Al at 2.02 Å, where P had 4 Al at 2.37 Å.", "With the Fermi level at the valence-band top, the formation energy is 3.44 eV at a charge of +1. By these runs that charge is never stable, and in a larger cell the defect may not keep it."]}, "run_times": {"this_property": ["Our DFT code, r²SCAN single point (2 atoms, 6×6×6 k-mesh): 3 s on 4 vCPUs (Intel Xeon).", "Our DFT code, HSE06 single point with band energies (2 atoms, 6×6×6 k-mesh, bands at 2 k-points): 7 s on 16 vCPUs (Intel Xeon).", "Our DFT code, r²SCAN single point with band energies (2 atoms, 432 k-points, bands at 4 k-points): 3 s on 4 vCPUs (Intel Xeon).", "Our DFT code, r²SCAN DFPT Γ-point phonons, permittivity and Born charges with their ground state (2 atoms, 6×6×6 k-mesh, 6×6×6 k-mesh for the density and further k-points of its own for the field's response): 7 s on 4 vCPUs (Intel Xeon).", "pydefect, finite-size charge corrections, 8 runs: 2 s each on 4 vCPUs (Intel Xeon), summing to 16 s.", "Its runs, timed or not, include those on the perfect crystal, and any on an element, but not those behind its hull of competing phases."]}}